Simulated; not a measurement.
{"formula": "Sc8RhCu2", "space_group": "C2/m", "property": "Bader charges", "method": {"name": "r²SCAN, with Bader's analysis of the density", "program": "our DFT code", "known_error": "In our tests on over 100 crystals, our DFT code's and VASP's mean charges of an element differed by 0.01 e in the median, and by about 0.3 e at most, in perchlorates, where our DFT code's match a calculation with all the electrons."}, "notes": ["Sites are numbered by element in the order of the structure's list, and are given only where an element's atoms differ by 0.05 e or more.", "A Bader charge is not an oxidation state: in a salt it's usually smaller, and in an alloy it also counts how the atoms share the space.", "Our own script averages the atoms' charges, and gives any maximum of the density on a bond between two like atoms of a non-metal or metalloid to those atoms.", "Electrons between the atoms, as in an electride, count as an atom's unless the density has a maximum there."], "caution": "The crystal's structure or ground state is in some doubt; see the notes after the results.", "values": {"mean_charges_e": {"Sc": 1.2, "Rh": -3.74, "Cu": -2.95}, "charges_of_unlike_sites_e": {"Sc1": 1.06, "Sc2": 1.31, "Sc3": 1.2, "Sc4": 1.25}, "mean_basin_volumes_Å3": {"Sc": 14.3, "Rh": 41.0, "Cu": 33.5}}, "structure": {"cell": {"a": 15.849, "b": 4.752, "c": 6.254, "beta": 108.93}, "sites": [["Sc", "4i", 0.094, 0, 0.4477], ["Sc", "4i", 0.1689, 0, 0.9756], ["Sc", "4i", 0.3052, 0, 0.6909], ["Sc", "4i", 0.4696, 0, 0.2122], ["Rh", "2a", 0, 0, 0], ["Cu", "4i", 0.3184, 0, 0.293]], "relaxed_in": "r²SCAN", "starting_structure": "a calculated one from the Alexandria database"}, "ground_state": {"method": "r²SCAN", "program": "our DFT code", "energy_above_hull_meV_per_atom": 4, "magnetic_order": "antiferromagnetic", "kind_of_order_is_decided_in_this_method": false}, "notes_on_the_results": {"notes": ["The remaining notes are on the crystal's structure and ground state.", "The magnetic order is undecided, since the lowest states are too close to rank with confidence. Only some starts reach its moments, and DFT often gives such a metal moments that the real one lacks, so this one's may not be real."]}, "run_times": {"this_property": ["Our DFT code, r²SCAN single point with Bader charges (22 atoms, 225 k-points, spin-polarised): 2.2 min on 16 vCPUs (AMD EPYC)."]}}